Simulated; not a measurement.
{"formula": "Sc8Sn2Te", "space_group": "C2/m", "property": "Bader charges", "method": {"name": "r²SCAN, with Bader's analysis of the density", "program": "our DFT code", "known_error": "In our tests on over 100 crystals, our DFT code's and VASP's mean charges of an element differed by 0.01 e in the median, and by about 0.3 e at most, in perchlorates, where our DFT code's match a calculation with all the electrons."}, "notes": ["Sites are numbered by element in the order of the structure's list, and are given only where an element's atoms differ by 0.05 e or more.", "A Bader charge is not an oxidation state: in a salt it's usually smaller, and in an alloy it also counts how the atoms share the space.", "Our own script averages the atoms' charges, and gives any maximum of the density on a bond between two like atoms of a non-metal or metalloid to those atoms.", "Electrons between the atoms, as in an electride, count as an atom's unless the density has a maximum there.", "The values leave out spin–orbit coupling."], "caution": "The crystal's structure or ground state is in some doubt; see the notes after the results.", "values": {"mean_charges_e": {"Sc": 0.85, "Sn": -2.21, "Te": -1.69}, "charges_of_unlike_sites_e": {"Sc1": 1.05, "Sc2": 0.4, "Sc3": 1.02, "Sc4": 0.95}, "mean_basin_volumes_Å3": {"Sc": 17.4, "Sn": 40.1, "Te": 35.8}, "electrons_outside_the_atoms_per_formula_unit": 0.71}, "structure": {"cell": {"a": 17.298, "b": 4.818, "c": 6.254, "beta": 91.24}, "sites": [["Sc", "4i", 0.0922, 0, 0.4406], ["Sc", "4i", 0.1628, 0, 0.916], ["Sc", "4i", 0.2808, 0, 0.3505], ["Sc", "4i", 0.4654, 0, 0.261], ["Sn", "4i", 0.332, 0, 0.8098], ["Te", "2a", 0, 0, 0]], "relaxed_in": "r²SCAN", "starting_structure": "a calculated one from the Alexandria database"}, "ground_state": {"method": "r²SCAN", "program": "our DFT code", "energy_above_hull_meV_per_atom": 111, "magnetic_order": "antiferromagnetic", "kind_of_order_is_decided_in_this_method": false}, "notes_on_the_results": {"notes": ["The density has maxima away from the nuclei, whose 0.71 electrons per formula unit belong to no atom.", "The basins leave out 2% of the cell, where the density is under 0.001 electrons per bohr³ or belongs to no atom.", "The remaining notes are on the crystal's structure and ground state.", "The magnetic order is undecided, since the lowest states are too close to rank with confidence. DFT often gives a metal weak moments that the real one lacks, so this one's may not be real."]}, "run_times": {"this_property": ["Our DFT code, r²SCAN single point with Bader charges (22 atoms, 160 k-points, spin-polarised): 4.0 min on 16 vCPUs (Intel Xeon)."]}}